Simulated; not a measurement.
{"material": "monolayer phosphorene on Pt(111)", "family": "contacts to monolayer semiconductors", "design": {"channel": "phosphorene", "contact": "Pt", "face": null}, "system": "monolayer phosphorene on Pt(111)", "channel": "phosphorene", "contact": "Pt", "contact_structure": "fcc", "contact_face": "(111)", "method": "One unstrained sheet on a slab of the contact, relaxed in r²SCAN+rVV10 by our DFT code, with 0.1 eV of Gaussian smearing, from a structure that the learned potential PET-MAD had chosen and relaxed. The free sheet's HSE06 band edges, with spin–orbit shifts from r²SCAN in VASP, are placed by the electrostatic potential at the sheet's innermost atoms. The values are the cells' weighted mean.", "check_against_measurements": {"summary": "Against published spectra of 18 monolayers on clean conductors (such as those of Bruix et al.), hole barriers were 0.20 eV off (root mean square, and 0.64 at worst), and the change from one channel to another 0.13 eV off, while three monolayer transistors' electron barriers (Xing et al. and Liu et al.) were 0.16 to 0.63 eV under the calculated ones. The change from one contact to another is much less sure: in those spectra it was 0.23 eV off, no better than predicting no change (0.20), and in devices, mostly of thicker flakes that were calculated as one sheet, it was 0.34 eV off against 0.42, a gain that rests on one laboratory's series, with only 5 of 14 large calculated changes measured at half their size or more. One more measured contact gave no result, as its relaxation didn't settle. A later comparison, with one spectrum each of MoSSe, WSSe, PtTe₂, phosphorene, arsenene and PbI₂ (such as that of Sakano et al.), was worse: their hole barriers were 0.38 eV off (0.73 for phosphorene), and a change of channel 0.41 eV, against 0.73 for predicting none. Beyond those, only the dichalcogenides of Mo and W, PtSe₂, InSe and GaSe were compared. The other properties, the metallic compounds and most of the other contacts weren't.", "properties": {"electron barrier": {"bar": "missed, with an error of 0.23 eV in a change of contact in spectra, against 0.20 for predicting no change, though it met the bar in devices and, over all the spectra, for a change of channel", "least_change_taken_as_resolved": "0.45 eV"}, "hole barrier": {"bar": "missed, with an error of 0.23 eV in a change of contact in spectra, against 0.20 for predicting no change, though it met the bar in devices and, over all the spectra, for a change of channel", "least_change_taken_as_resolved": "0.45 eV"}}, "failed": {"a barrier's change between two contacts, against spectra": "an error in a change of 0.23 eV, against a bar of 0.40 and 0.20 for predicting no change, though it beat that against devices"}}, "limits": "This is an ideal, clean and static contact to an undoped sheet, unlike a metal that is evaporated straight onto one. The free sheet's edges are moved rigidly, which leaves out the contact's screening of the gap and the mixing of their states. Barriers read from transistors can be far lower. Only pure Fe, Co and Ni have spin, and no charge density wave is looked for. The sheet can shift one thin slab's work function by up to about 0.3 eV.", "caution": "Some of these results are doubtful; see the notes after them.", "definitions": "The electron barrier is the sheet's conduction edge less the Fermi level, and the hole barrier the Fermi level less its valence edge. The spacing is between the two facing planes of atoms. The work of separation parts the two without letting either relax.", "free_sheet": {"structure": "black phosphorus", "lattice_A": [3.287, 4.587], "ionisation_energy_eV": 5.432, "electron_affinity_eV": 3.915}, "values": {"electron_barrier_eV": 0.388, "hole_barrier_eV": 1.129, "work_function_of_slab_underside_eV": 5.847, "vacuum_level_change_on_adding_sheet_eV": -1.353, "rigid_work_of_separation_J_per_m2": 3.177, "spacing_between_outer_planes_A": 2.036}, "cells": [{"contact_thickness": "4 planes", "contact_strains": [0.0173, -0.0127], "area_A2": 120.59, "weight": 0.5, "values": {"electron_barrier_eV": 0.388, "hole_barrier_eV": 1.129, "work_function_of_slab_underside_eV": 5.868, "vacuum_level_change_on_adding_sheet_eV": -1.38, "rigid_work_of_separation_J_per_m2": 3.172, "spacing_between_outer_planes_A": 2.038}, "largest_force_eV_per_A": 0.015, "structure_from_learned_potential": {"cell_A": [[3.287, 4.587, 0.0], [-16.433, 13.76, 0.0], [0.0, 0.0, 25.451]], "symbols": ["P", "P", "P", "P", "P", "P", "P", "P", "P", "P", "P", "P", "P", "P", "P", "P", "P", "P", "P", "P", "P", "P", "P", "P", "P", "P", "P", "P", "P", "P", "P", "P", "Pt", "Pt", "Pt", "Pt", "Pt", "Pt", "Pt", "Pt", "Pt", "Pt", "Pt", "Pt", "Pt", "Pt", "Pt", "Pt", "Pt", "Pt", "Pt", "Pt", "Pt", "Pt", "Pt", "Pt", "Pt", "Pt", "Pt", "Pt", "Pt", "Pt", "Pt", "Pt", "Pt", "Pt", "Pt", "Pt", "Pt", "Pt", "Pt", "Pt", "Pt", "Pt", "Pt", "Pt", "Pt", "Pt", "Pt", "Pt", "Pt", "Pt", "Pt", "Pt", "Pt", "Pt", "Pt", "Pt", "Pt", "Pt", "Pt", "Pt", "Pt", "Pt", "Pt", "Pt", "Pt", "Pt", "Pt", "Pt", "Pt", "Pt", "Pt", "Pt"], "positions_A": [[-15.332, 20.937, 18.145], [-13.682, 22.385, 18.143], [-13.621, 23.212, 16.029], [-15.331, 24.674, 15.84], [-12.143, 16.252, 18.221], [-10.459, 17.614, 18.226], [-10.475, 18.509, 16.149], [-11.978, 20.095, 16.156], [-12.032, 20.955, 18.236], [-10.386, 22.383, 18.195], [-10.383, 23.309, 16.108], [-12.078, 24.801, 15.995], [-8.932, 16.069, 18.216], [-7.299, 17.506, 18.252], [-7.318, 18.343, 16.157], [-8.818, 19.93, 16.147], [-5.602, 11.6, 18.452], [-3.951, 13.056, 18.28], [-4.005, 13.85, 16.04], [-5.746, 15.233, 16.067], [-5.67, 16.066, 18.2], [-4.046, 17.535, 18.196], [-3.97, 18.214, 16.033], [-5.637, 19.729, 16.126], [-2.256, 7.036, 18.065], [-0.64, 8.526, 18.293], [-0.612, 9.403, 16.199], [-2.41, 10.668, 16.164], [-2.336, 11.57, 18.308], [-0.675, 12.983, 18.08], [-0.822, 13.759, 15.884], [-2.343, 15.358, 16.373], [-0.138, -0.108, 13.927], [-14.91, 15.99, 13.956], [-1.252, 2.506, 13.95], [0.421, 4.736, 13.88], [-2.206, 5.162, 13.742], [-4.95, 5.442, 13.805], [-0.536, 7.694, 14.73], [-3.243, 7.687, 14.172], [-5.955, 7.842, 14.767], [-8.792, 7.795, 14.822], [-4.394, 10.133, 13.733], [-7.109, 10.215, 13.798], [-9.742, 10.756, 13.87], [-12.502, 11.025, 13.929], [-8.054, 12.972, 13.945], [-10.868, 13.272, 13.946], [-13.728, 13.458, 13.931], [-12.066, 15.812, 13.934], [-13.329, 16.732, 11.598], [-14.972, 14.439, 11.598], [2.009, 5.521, 11.598], [0.365, 3.228, 11.598], [-2.374, 3.482, 11.598], [-1.826, 8.324, 11.598], [-0.73, 5.776, 11.598], [-3.469, 6.03, 11.598], [-6.208, 6.285, 11.598], [-5.66, 11.127, 11.598], [-4.565, 8.578, 11.598], [-7.304, 8.833, 11.598], [-10.042, 9.088, 11.598], [-9.495, 13.93, 11.598], [-8.399, 11.381, 11.598], [-11.138, 11.636, 11.598], [-13.877, 11.891, 11.598], [-12.234, 14.184, 11.598], [-13.512, 15.119, 9.304], [-15.155, 12.825, 9.304], [1.826, 3.907, 9.304], [0.183, 1.614, 9.304], [0.73, 6.455, 9.304], [-2.009, 6.71, 9.304], [-0.913, 4.162, 9.304], [-3.652, 4.417, 9.304], [-3.104, 9.258, 9.304], [-5.843, 9.513, 9.304], [-4.747, 6.965, 9.304], [-7.486, 7.22, 9.304], [-6.938, 12.061, 9.304], [-9.677, 12.316, 9.304], [-8.582, 9.768, 9.304], [-11.321, 10.022, 9.304], [-10.773, 14.864, 9.304], [-12.416, 12.57, 9.304], [-13.694, 13.505, 7.0], [-12.051, 15.798, 7.0], [1.643, 2.293, 7.0], [0.0, 0.0, 7.0], [0.548, 4.841, 7.0], [-2.191, 5.096, 7.0], [-1.096, 2.548, 7.0], [-0.548, 7.389, 7.0], [-3.287, 7.644, 7.0], [-6.026, 7.899, 7.0], [-4.93, 5.351, 7.0], [-4.382, 10.192, 7.0], [-7.121, 10.447, 7.0], [-9.86, 10.702, 7.0], [-8.764, 8.154, 7.0], [-8.217, 12.995, 7.0], [-10.956, 13.25, 7.0], [-12.599, 10.957, 7.0]]}, "structure_after_dft": {"cell_A": [[3.287, 4.587, 0.0], [-16.433, 13.76, 0.0], [0.0, 0.0, 25.451]], "symbols": ["P", "P", "P", "P", "P", "P", "P", "P", "P", "P", "P", "P", "P", "P", "P", "P", "P", "P", "P", "P", "P", "P", "P", "P", "P", "P", "P", "P", "P", "P", "P", "P", "Pt", "Pt", "Pt", "Pt", "Pt", "Pt", "Pt", "Pt", "Pt", "Pt", "Pt", "Pt", "Pt", "Pt", "Pt", "Pt", "Pt", "Pt", "Pt", "Pt", "Pt", "Pt", "Pt", "Pt", "Pt", "Pt", "Pt", "Pt", "Pt", "Pt", "Pt", "Pt", "Pt", "Pt", "Pt", "Pt", "Pt", "Pt", "Pt", "Pt", "Pt", "Pt", "Pt", "Pt", "Pt", "Pt", "Pt", "Pt", "Pt", "Pt", "Pt", "Pt", "Pt", "Pt", "Pt", "Pt", "Pt", "Pt", "Pt", "Pt", "Pt", "Pt", "Pt", "Pt", "Pt", "Pt", "Pt", "Pt", "Pt", "Pt", "Pt", "Pt"], "positions_A": [[-15.353, 20.901, 18.177], [-13.703, 22.362, 18.143], [-13.615, 23.218, 16.049], [-15.337, 24.623, 15.792], [-12.175, 16.198, 18.19], [-10.494, 17.578, 18.197], [-10.509, 18.468, 16.115], [-12.03, 20.036, 16.124], [-12.065, 20.906, 18.207], [-10.416, 22.335, 18.173], [-10.445, 23.276, 16.092], [-12.118, 24.789, 16.02], [-8.958, 16.038, 18.18], [-7.337, 17.496, 18.242], [-7.334, 18.314, 16.12], [-8.85, 19.887, 16.106], [-5.613, 11.629, 18.465], [-3.983, 13.096, 18.25], [-4.042, 13.897, 15.988], [-5.808, 15.228, 16.061], [-5.7, 16.055, 18.208], [-4.077, 17.536, 18.216], [-3.987, 18.196, 16.031], [-5.655, 19.697, 16.082], [-2.293, 6.984, 18.031], [-0.681, 8.476, 18.354], [-0.637, 9.396, 16.311], [-2.427, 10.626, 16.117], [-2.394, 11.568, 18.25], [-0.711, 12.956, 18.023], [-0.862, 13.754, 15.839], [-2.354, 15.345, 16.414], [-0.255, -0.245, 13.944], [-15.042, 15.824, 13.929], [-1.478, 2.338, 13.934], [0.281, 4.514, 13.93], [-2.255, 5.144, 13.71], [-5.003, 5.429, 13.76], [-0.602, 7.77, 14.785], [-3.295, 7.668, 14.207], [-5.987, 7.825, 14.755], [-8.774, 7.74, 14.831], [-4.409, 10.116, 13.68], [-7.108, 10.21, 13.768], [-9.726, 10.777, 13.86], [-12.498, 11.001, 13.903], [-7.999, 12.982, 13.963], [-10.859, 13.282, 13.922], [-13.774, 13.392, 13.931], [-12.12, 15.734, 13.914], [-13.329, 16.732, 11.578], [-14.972, 14.439, 11.578], [2.009, 5.521, 11.578], [0.365, 3.228, 11.578], [-2.374, 3.482, 11.578], [-1.826, 8.324, 11.578], [-0.73, 5.776, 11.578], [-3.469, 6.03, 11.578], [-6.208, 6.285, 11.578], [-5.66, 11.127, 11.578], [-4.565, 8.578, 11.578], [-7.304, 8.833, 11.578], [-10.042, 9.088, 11.578], [-9.495, 13.93, 11.578], [-8.399, 11.381, 11.578], [-11.138, 11.636, 11.578], [-13.877, 11.891, 11.578], [-12.234, 14.184, 11.578], [-13.512, 15.119, 9.305], [-15.155, 12.825, 9.305], [1.826, 3.907, 9.305], [0.183, 1.614, 9.305], [0.73, 6.455, 9.305], [-2.009, 6.71, 9.305], [-0.913, 4.162, 9.305], [-3.652, 4.417, 9.305], [-3.104, 9.258, 9.305], [-5.843, 9.513, 9.305], [-4.747, 6.965, 9.305], [-7.486, 7.22, 9.305], [-6.938, 12.061, 9.305], [-9.677, 12.316, 9.305], [-8.582, 9.768, 9.305], [-11.321, 10.022, 9.305], [-10.773, 14.864, 9.305], [-12.416, 12.57, 9.305], [-13.694, 13.505, 7.012], [-12.051, 15.798, 7.012], [1.643, 2.293, 7.012], [0.0, 0.0, 7.012], [0.548, 4.841, 7.012], [-2.191, 5.096, 7.012], [-1.096, 2.548, 7.012], [-0.548, 7.389, 7.012], [-3.287, 7.644, 7.012], [-6.026, 7.899, 7.012], [-4.93, 5.351, 7.012], [-4.382, 10.192, 7.012], [-7.121, 10.447, 7.012], [-9.86, 10.702, 7.012], [-8.764, 8.154, 7.012], [-8.217, 12.995, 7.012], [-10.956, 13.25, 7.012], [-12.599, 10.957, 7.012]]}}, {"contact_thickness": "5 planes", "contact_strains": [0.0173, -0.0127], "area_A2": 120.59, "weight": 0.5, "values": {"electron_barrier_eV": 0.388, "hole_barrier_eV": 1.129, "work_function_of_slab_underside_eV": 5.827, "vacuum_level_change_on_adding_sheet_eV": -1.327, "rigid_work_of_separation_J_per_m2": 3.182, "spacing_between_outer_planes_A": 2.034}, "largest_force_eV_per_A": 0.02, "structure_from_learned_potential": {"cell_A": [[3.287, 4.587, 0.0], [-16.433, 13.76, 0.0], [0.0, 0.0, 27.734]], "symbols": ["P", "P", "P", "P", "P", "P", "P", "P", "P", "P", "P", "P", "P", "P", "P", "P", "P", "P", "P", "P", "P", "P", "P", "P", "P", "P", "P", "P", "P", "P", "P", "P", "Pt", "Pt", "Pt", "Pt", "Pt", "Pt", "Pt", "Pt", "Pt", "Pt", "Pt", "Pt", "Pt", "Pt", "Pt", "Pt", "Pt", "Pt", "Pt", "Pt", "Pt", "Pt", "Pt", "Pt", "Pt", "Pt", "Pt", "Pt", "Pt", "Pt", "Pt", "Pt", "Pt", "Pt", "Pt", "Pt", "Pt", "Pt", "Pt", "Pt", "Pt", "Pt", "Pt", "Pt", "Pt", "Pt", "Pt", "Pt", "Pt", "Pt", "Pt", "Pt", "Pt", "Pt", "Pt", "Pt", "Pt", "Pt", "Pt", "Pt", "Pt", "Pt", "Pt", "Pt", "Pt", "Pt", "Pt", "Pt", "Pt", "Pt", "Pt", "Pt", "Pt", "Pt", "Pt", "Pt", "Pt", "Pt", "Pt", "Pt", "Pt", "Pt", "Pt", "Pt", "Pt", "Pt", "Pt", "Pt", "Pt", "Pt"], "positions_A": [[-15.332, 20.933, 20.429], [-13.683, 22.382, 20.427], [-13.622, 23.207, 18.312], [-15.331, 24.671, 18.124], [-12.142, 16.25, 20.506], [-10.459, 17.613, 20.511], [-10.474, 18.507, 18.433], [-11.978, 20.092, 18.44], [-12.032, 20.953, 20.52], [-10.387, 22.381, 20.48], [-10.383, 23.306, 18.392], [-12.079, 24.798, 18.279], [-8.93, 16.069, 20.501], [-7.297, 17.506, 20.536], [-7.316, 18.344, 18.44], [-8.818, 19.929, 18.431], [-5.599, 11.601, 20.734], [-3.949, 13.057, 20.563], [-4.004, 13.851, 18.322], [-5.744, 15.235, 18.35], [-5.667, 16.067, 20.484], [-4.043, 17.536, 20.48], [-3.968, 18.215, 18.317], [-5.636, 19.73, 18.41], [-2.256, 7.034, 20.348], [-0.639, 8.523, 20.577], [-0.611, 9.401, 18.483], [-2.408, 10.667, 18.448], [-2.335, 11.569, 20.592], [-0.674, 12.982, 20.364], [-0.821, 13.759, 18.168], [-2.342, 15.359, 18.655], [-0.139, -0.112, 16.212], [-14.913, 15.987, 16.241], [-1.254, 2.503, 16.236], [0.42, 4.731, 16.165], [-2.206, 5.161, 16.026], [-4.949, 5.442, 16.09], [-0.537, 7.692, 17.014], [-3.243, 7.686, 16.461], [-5.955, 7.842, 17.051], [-8.79, 7.796, 17.105], [-4.393, 10.132, 16.016], [-7.108, 10.213, 16.083], [-9.741, 10.756, 16.156], [-12.501, 11.024, 16.213], [-8.053, 12.97, 16.233], [-10.867, 13.272, 16.231], [-13.728, 13.455, 16.216], [-12.067, 15.809, 16.218], [-13.329, 16.732, 13.878], [-14.972, 14.439, 13.878], [2.009, 5.521, 13.878], [0.365, 3.228, 13.878], [-2.374, 3.482, 13.878], [-1.826, 8.324, 13.878], [-0.73, 5.776, 13.878], [-3.469, 6.03, 13.878], [-6.208, 6.285, 13.878], [-5.66, 11.127, 13.878], [-4.565, 8.578, 13.878], [-7.304, 8.833, 13.878], [-10.042, 9.088, 13.878], [-9.495, 13.93, 13.878], [-8.399, 11.381, 13.878], [-11.138, 11.636, 13.878], [-13.877, 11.891, 13.878], [-12.234, 14.184, 13.878], [-13.512, 15.119, 11.574], [-15.155, 12.825, 11.574], [1.826, 3.907, 11.574], [0.183, 1.614, 11.574], [0.73, 6.455, 11.574], [-2.009, 6.71, 11.574], [-0.913, 4.162, 11.574], [-3.652, 4.417, 11.574], [-3.104, 9.258, 11.574], [-5.843, 9.513, 11.574], [-4.747, 6.965, 11.574], [-7.486, 7.22, 11.574], [-6.938, 12.061, 11.574], [-9.677, 12.316, 11.574], [-8.582, 9.768, 11.574], [-11.321, 10.022, 11.574], [-10.773, 14.864, 11.574], [-12.416, 12.57, 11.574], [-13.694, 13.505, 9.304], [-12.051, 15.798, 9.304], [1.643, 2.293, 9.304], [0.0, 0.0, 9.304], [0.548, 4.841, 9.304], [-2.191, 5.096, 9.304], [-1.096, 2.548, 9.304], [-0.548, 7.389, 9.304], [-3.287, 7.644, 9.304], [-6.026, 7.899, 9.304], [-4.93, 5.351, 9.304], [-4.382, 10.192, 9.304], [-7.121, 10.447, 9.304], [-9.86, 10.702, 9.304], [-8.764, 8.154, 9.304], [-8.217, 12.995, 9.304], [-10.956, 13.25, 9.304], [-12.599, 10.957, 9.304], [-13.877, 11.891, 7.0], [-12.234, 14.184, 7.0], [-14.972, 14.439, 7.0], [-13.329, 16.732, 7.0], [0.365, 3.228, 7.0], [-2.374, 3.482, 7.0], [2.009, 5.521, 7.0], [-0.73, 5.776, 7.0], [-3.469, 6.03, 7.0], [-6.208, 6.285, 7.0], [-1.826, 8.324, 7.0], [-4.565, 8.578, 7.0], [-7.304, 8.833, 7.0], [-10.042, 9.088, 7.0], [-5.66, 11.127, 7.0], [-8.399, 11.381, 7.0], [-11.138, 11.636, 7.0], [-9.495, 13.93, 7.0]]}, "structure_after_dft": {"cell_A": [[3.287, 4.587, 0.0], [-16.433, 13.76, 0.0], [0.0, 0.0, 27.734]], "symbols": ["P", "P", "P", "P", "P", "P", "P", "P", "P", "P", "P", "P", "P", "P", "P", "P", "P", "P", "P", "P", "P", "P", "P", "P", "P", "P", "P", "P", "P", "P", "P", "P", "Pt", "Pt", "Pt", "Pt", "Pt", "Pt", "Pt", "Pt", "Pt", "Pt", "Pt", "Pt", "Pt", "Pt", "Pt", "Pt", "Pt", "Pt", "Pt", "Pt", "Pt", "Pt", "Pt", "Pt", "Pt", "Pt", "Pt", "Pt", "Pt", "Pt", "Pt", "Pt", "Pt", "Pt", "Pt", "Pt", "Pt", "Pt", "Pt", "Pt", "Pt", "Pt", "Pt", "Pt", "Pt", "Pt", "Pt", "Pt", "Pt", "Pt", "Pt", "Pt", "Pt", "Pt", "Pt", "Pt", "Pt", "Pt", "Pt", "Pt", "Pt", "Pt", "Pt", "Pt", "Pt", "Pt", "Pt", "Pt", "Pt", "Pt", "Pt", "Pt", "Pt", "Pt", "Pt", "Pt", "Pt", "Pt", "Pt", "Pt", "Pt", "Pt", "Pt", "Pt", "Pt", "Pt", "Pt", "Pt", "Pt", "Pt"], "positions_A": [[-15.337, 20.901, 20.431], [-13.684, 22.359, 20.422], [-13.597, 23.206, 18.318], [-15.332, 24.601, 18.068], [-12.152, 16.212, 20.464], [-10.474, 17.595, 20.468], [-10.487, 18.484, 18.382], [-12.008, 20.056, 18.388], [-12.042, 20.911, 20.485], [-10.398, 22.345, 20.448], [-10.417, 23.284, 18.355], [-12.098, 24.784, 18.272], [-8.936, 16.056, 20.452], [-7.318, 17.515, 20.519], [-7.312, 18.326, 18.39], [-8.827, 19.903, 18.374], [-5.589, 11.65, 20.736], [-3.958, 13.116, 20.527], [-4.013, 13.928, 18.262], [-5.781, 15.257, 18.339], [-5.676, 16.08, 20.493], [-4.054, 17.559, 20.486], [-3.955, 18.216, 18.297], [-5.631, 19.708, 18.352], [-2.274, 6.987, 20.303], [-0.659, 8.481, 20.582], [-0.629, 9.384, 18.519], [-2.407, 10.638, 18.39], [-2.372, 11.583, 20.528], [-0.686, 12.965, 20.3], [-0.84, 13.771, 18.114], [-2.328, 15.372, 18.682], [-0.207, -0.207, 16.204], [-14.993, 15.86, 16.193], [-1.399, 2.395, 16.217], [0.335, 4.577, 16.189], [-2.23, 5.155, 15.983], [-4.977, 5.436, 16.054], [-0.587, 7.722, 17.018], [-3.271, 7.68, 16.471], [-5.963, 7.84, 17.028], [-8.745, 7.773, 17.098], [-4.388, 10.123, 15.963], [-7.09, 10.214, 16.041], [-9.712, 10.751, 16.132], [-12.485, 10.99, 16.169], [-7.999, 12.96, 16.249], [-10.845, 13.27, 16.196], [-13.744, 13.406, 16.198], [-12.089, 15.743, 16.176], [-13.329, 16.732, 13.848], [-14.972, 14.439, 13.848], [2.009, 5.521, 13.848], [0.365, 3.228, 13.848], [-2.374, 3.482, 13.848], [-1.826, 8.324, 13.848], [-0.73, 5.776, 13.848], [-3.469, 6.03, 13.848], [-6.208, 6.285, 13.848], [-5.66, 11.127, 13.848], [-4.565, 8.578, 13.848], [-7.304, 8.833, 13.848], [-10.042, 9.088, 13.848], [-9.495, 13.93, 13.848], [-8.399, 11.381, 13.848], [-11.138, 11.636, 13.848], [-13.877, 11.891, 13.848], [-12.234, 14.184, 13.848], [-13.512, 15.119, 11.581], [-15.155, 12.825, 11.581], [1.826, 3.907, 11.581], [0.183, 1.614, 11.581], [0.73, 6.455, 11.581], [-2.009, 6.71, 11.581], [-0.913, 4.162, 11.581], [-3.652, 4.417, 11.581], [-3.104, 9.258, 11.581], [-5.843, 9.513, 11.581], [-4.747, 6.965, 11.581], [-7.486, 7.22, 11.581], [-6.938, 12.061, 11.581], [-9.677, 12.316, 11.581], [-8.582, 9.768, 11.581], [-11.321, 10.022, 11.581], [-10.773, 14.864, 11.581], [-12.416, 12.57, 11.581], [-13.694, 13.505, 9.328], [-12.051, 15.798, 9.328], [1.643, 2.293, 9.328], [0.0, 0.0, 9.328], [0.548, 4.841, 9.328], [-2.191, 5.096, 9.328], [-1.096, 2.548, 9.328], [-0.548, 7.389, 9.328], [-3.287, 7.644, 9.328], [-6.026, 7.899, 9.328], [-4.93, 5.351, 9.328], [-4.382, 10.192, 9.328], [-7.121, 10.447, 9.328], [-9.86, 10.702, 9.328], [-8.764, 8.154, 9.328], [-8.217, 12.995, 9.328], [-10.956, 13.25, 9.328], [-12.599, 10.957, 9.328], [-13.877, 11.891, 7.041], [-12.234, 14.184, 7.041], [-14.972, 14.439, 7.041], [-13.329, 16.732, 7.041], [0.365, 3.228, 7.041], [-2.374, 3.482, 7.041], [2.009, 5.521, 7.041], [-0.73, 5.776, 7.041], [-3.469, 6.03, 7.041], [-6.208, 6.285, 7.041], [-1.826, 8.324, 7.041], [-4.565, 8.578, 7.041], [-7.304, 8.833, 7.041], [-10.042, 9.088, 7.041], [-5.66, 11.127, 7.041], [-8.399, 11.381, 7.041], [-11.138, 11.636, 7.041], [-9.495, 13.93, 7.041]]}}], "notes_on_the_results": {"notes": ["in the first cell, the contact's top atoms have rearranged, by up to 0.87 Å over the learned potential's relaxation and DFT's, while the slab's underside was held flat, so the barriers and the step in the vacuum level include any change that this makes in the contact", "in the first cell, the atoms of the sheet's lowest plane differ in height by 0.6 Å, so the barriers are means over unlike places", "in the second cell, the contact's top atoms have rearranged, by up to 0.85 Å over the learned potential's relaxation and DFT's, while the slab's underside was held flat, so the barriers and the step in the vacuum level include any change that this makes in the contact", "in the second cell, the atoms of the sheet's lowest plane differ in height by 0.6 Å, so the barriers are means over unlike places", "the sheet is bound by over 2 J/m², so mixed states probably fill its gap, and the barriers only say where the free sheet's edges would lie"]}, "run_times": ["starting structure from the learned potential PET-MAD, 2 runs (104 to 122 atoms): 113 to 128 s each on 16 vCPUs (AMD EPYC).", "r²SCAN+rVV10 relaxation in our DFT code, 2 runs (104 to 122 atoms): 593 to 1,259 s each on 60 vCPUs (AMD EPYC).", "r²SCAN+rVV10 single point in our DFT code, 2 runs (104 to 122 atoms): 115 to 223 s each on 60 vCPUs (AMD EPYC).", "r²SCAN+rVV10 single points on the whole and its two parts in our DFT code, 2 runs (104 to 122 atoms): 287 to 901 s each on 60 vCPUs (AMD EPYC, Intel Xeon)."]}